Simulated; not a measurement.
{"formula": "ZnNbO3F", "space_group": "C2/m", "property": "refractive index and optical absorption", "method": {"name": "r²SCAN by independent particles, moved to HSE06's gap, without excitons, local fields, phonons or spin–orbit coupling", "program": "dft", "known_error": "In our tests on 54 crystals with direct gaps over 1.2 eV, it missed the refractive index measured below the gap by 3% on average, while Abbe numbers were about a quarter too high, and absorption near the edge was often only half the measured."}, "notes": ["The onsets share the error of HSE06's gap. In our tests on 35 oxides of early transition metals to which it gave over 4 eV, HSE06's gap was always wider than the measured one, mostly an edge of absorption, by 1.0 eV on average.", "Coordinates of k are in the reciprocal axes of the conventional cell.", "The remaining notes are on the crystal's structure and ground state.", "In a wide-gap oxide of Ti, V, Nb, Ta, Mo or W, the gap in r²SCAN is typically 0 to 15% below the measured edge of absorption, by our tests."], "structure": {"cell": {"a": 13.351, "b": 3.801, "c": 6.634, "beta": 107.28}, "sites": [["Zn", "4i", 0.0891, 0, 0.203], ["Nb", "4i", 0.1824, 0, 0.7856], ["O", "4i", 0.0661, 0, 0.8831], ["O", "4i", 0.1286, 0, 0.5078], ["O", "4i", 0.2748, 0, 0.1481], ["F", "4i", 0.3467, 0, 0.7843]], "relaxed_in": "r²SCAN", "starting_structure": "a calculated one from the Open Quantum Materials Database"}, "values": {"refractive_index_at_long_wavelengths": 1.89, "electronic_permittivity": 3.58, "refractive_index_at_589_nm": 1.93, "refractive_index_at_589_nm_by_polarisation": {"perpendicular to the bc plane": 1.88, "along b": 1.88, "along c": 2.03}, "birefringence_at_long_wavelengths": 0.14, "birefringence_at_589_nm": 0.148, "abbe_number": 35, "onset_of_direct_absorption_at_1_per_μm_eV": 5.53, "onset_above_band_gap_eV": 0.12, "onset_of_direct_absorption_at_10_per_μm_eV": 5.81, "direct_absorption_at_589_nm_per_μm": 0, "efficiency_of_an_ideal_solar_cell_0.5_μm_thick_by_direct_absorption_percent": 0.0}, "ground_state": {"method": "r²SCAN", "program": "dft", "energy_above_hull_meV_per_atom": 21, "magnetic_order": "none"}, "notes_on_the_results": {"notes": ["Every transition is moved up by 1.25 eV, which makes the least direct gap 5.49 eV, as in HSE06. The band gap in HSE06 is 5.41 eV, and without phonons nothing is absorbed between the two.", "The transition across r²SCAN's least direct gap, at the zone-boundary point k = (1, 0, 0), is weak: its Kane energy 2|p|²/m is 0.26 eV, as a mean over polarisations. The first transition at that point whose mean Kane energy is 1 eV or more lies 1.67 eV higher.", "Some polarisation reaches 1 per μm at 5.49 eV, and at 5.76 eV all of them do, a spread of 0.26 eV. The first polarisation lies along b and the last nearly perpendicular to the ab plane, 90° apart.", "Up to 12 eV, the mean ε₂, smoothed, has peaks of 4.7 at 6.6 eV, 5.3 at 7.6 eV and 4.0 at 10.0 eV.", "The remaining notes are on the crystal's structure and ground state.", "The crystal's relaxation began in space group P-1 with 12 atoms in the primitive cell, and ended within 0.03 Å of the higher symmetry of space group C2/m."]}, "run_times": {"this_property": ["HSE06 single point with band energies (12 atoms, 45 k-points, bands at 12 k-points): 26 s on 16 vCPUs (AMD EPYC).", "r²SCAN single point with independent-particle optics, 2 runs (12 atoms, 120 k-points): 26 s (1 k-point for the optics, 31 empty bands) and 14 min (46 empty bands) on 4 vCPUs (AMD EPYC).", "Together these used 66 vCPU-minutes."]}}